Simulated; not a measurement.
{"formula": "Rb2H2Cl3F", "space_group": "Fmm2", "property": "orbital make-up of the electronic states", "method": {"name": "r²SCAN, with Löwdin's projections of the states", "program": "our DFT code", "known_error": "In our tests on 61 crystals, our DFT code and VASP agreed within 0.05 eV on a centre and 1 point on a share nine times in ten, but another choice of orbitals often changes a share by 10 to 60% of itself, and typically moves a centre by 0.1 eV, or by 0.3 for an early metal's d and 0.7 for a metal's p."}, "notes": ["Our DFT code projects the states on free atoms' orbitals, made orthogonal by Löwdin's method, and our own script averages over energy, so counts and shares are approximate.", "A shell's centre is the mean energy of the middle 80% of its filled states, over all its element's atoms, and its marks are the means around their 10% and 90% points. Its count includes its share of the bonds, so a formally empty shell has one too.", "What a shell has below the lowest energy that is counted, as in the 2s bands of N, O and F, is left out, so its count can be short.", "Energies are from the valence-band top, and states are counted down to −12 eV, or −17 for Rb 4p. A shell may have gaps between its marks, so its centre is a mean and needn't be a level. Weight in a distant band can pull a mark far out, and the centre too.", "The shares of the highest filled and the lowest empty state are means over any states that are degenerate with them. Those within 0.3 eV can differ, since a flatter band nearby can outweigh that state.", "These states are calculated without spin–orbit coupling, which would split Rb 4p.", "The remaining notes are on the crystal's structure and ground state.", "The gap of a halide in r²SCAN is typically 25 to 35% too narrow, by our tests."], "caution": "Some of these results are doubtful; see the notes after them.", "values": {"filled_shells": {"Rb 4p": {"electrons_per_atom": 6.0, "centre_eV": -8.75, "lower_mark_eV": -8.9, "upper_mark_eV": -8.7}, "H 1s": {"electrons_per_atom": 0.4, "centre_eV": -5.45, "lower_mark_eV": -6.8, "upper_mark_eV": -3.4}, "Cl 3p": {"electrons_per_atom": 5.6, "centre_eV": -1.05, "lower_mark_eV": -3.1, "upper_mark_eV": -0.3}, "F 2p": {"electrons_per_atom": 5.6, "centre_eV": -4.07, "lower_mark_eV": -6.8, "upper_mark_eV": -3.1}}, "shares_within_0.3_eV_of_the_valence_band_top_percent": {"Cl 3p": 98, "the rest": 1}, "shares_within_0.3_eV_of_the_conduction_band_bottom_percent": {"H 1s": 3, "Cl 3p": 2, "the rest": 94}, "shares_of_the_highest_filled_state_percent": {"Cl 3p": 99, "the rest": 1}, "shares_of_the_lowest_empty_state_percent": {"H 1s": 3, "Cl 3p": 1, "the rest": 96}}, "structure": {"cell": {"a": 8.18, "b": 9.724, "c": 9.855}, "sites": [["Rb", "8b", 0.25, 0.25, 0], ["H", "4a", 0, 0, 0.2007], ["H", "4a", 0, 0, 0.7468], ["Cl", "4a", 0, 0, 0.3897], ["Cl", "8c", 0, 0.1593, 0.7505], ["F", "4a", 0, 0, 0.1006]], "relaxed_in": "r²SCAN", "starting_structure": "a calculated one from the Open Quantum Materials Database"}, "ground_state": {"method": "r²SCAN", "program": "our DFT code", "energy_above_hull_meV_per_atom": 15, "magnetic_order": "none"}, "notes_on_the_results": {"notes": ["The highest energy at which Rb 4p holds most of the states is −8.57 eV, and the next band begins 1.75 eV above that.", "The rest of the states lies in shells that aren't named, such as most elements' outer s, or in no orbital, as between the atoms. At the conduction-band bottom it is so large that the named shells are a poor description. Most metals' empty p shells aren't projected on, so their neighbours' counts and shares take in part of that weight."]}, "run_times": {"this_property": ["Our DFT code, r²SCAN single point with density of states (8 atoms, 5×5×5 k-mesh, 11×11×11 k-mesh for the density of states): 8 s on 16 vCPUs (AMD EPYC)."]}}